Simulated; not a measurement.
{"formula": "Pt5Zn2Ge", "space_group": "Pbam", "property": "band gap", "method": {"name": "HSE06, without phonons or spin–orbit coupling, but for the values that name the coupling", "program": "dft", "known_error": "In our tests HSE06 closed several narrow gaps, of up to 0.3 eV, and an optical one of 0.75 eV. A zero can also be false where the real crystal has a lower symmetry."}, "structure": {"cell": {"a": 5.519, "b": 10.621, "c": 4.004}, "sites": [["Pt", "2a", 0, 0, 0], ["Pt", "4g", 0.0717, 0.2645, 0], ["Pt", "4h", 0.1959, 0.6049, 0.5], ["Zn", "4h", 0.1658, 0.8556, 0.5], ["Ge", "2c", 0, 0.5, 0]], "relaxed_in": "r²SCAN", "starting_structure": "a calculated one from the Alexandria database"}, "values": {"band_gap_eV": 0.0, "band_gap_with_spin_orbit_eV": 0.0}, "ground_state": {"method": "r²SCAN", "program": "dft", "energy_above_hull_meV_per_atom": 0, "band_gap_eV": 0.0, "band_gap_with_spin_orbit_eV": 0.0, "magnetic_order": "none"}, "notes_on_the_results": {"notes": ["When HSE06 is made self-consistent with spin–orbit coupling, there is still no gap."]}, "run_times": {"this_property": ["HSE06 single point with band energies (16 atoms, 64 k-points, bands at 6 k-points): 83 s on 16 vCPUs (Intel Xeon).", "r²SCAN+SOC single point with band energies (16 atoms, 126 k-points, with a search for the band edges over many further k-points): 26 s on 16 vCPUs (AMD EPYC).", "HSE06+SOC single point with band energies (16 atoms, 64 k-points, bands at 3 k-points): 15 min on 16 vCPUs (Intel Xeon).", "Together these used 4.5 vCPU-hours."]}}